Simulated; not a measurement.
{"formula": "TiTa2Nb", "space_group": "Fm-3m", "property": "plasma frequency and Fermi velocity", "method": {"name": "r²SCAN", "program": "The DFT code and BoltzTraP2 26.3.1", "known_error": "In our tests on 28 metals, its plasma frequencies missed the measured ones by 13% in the median and were mostly too high, most of all in the magnets Fe and FeSn, at 1.7 and 2.6 times the measured."}, "notes": ["BoltzTraP2 interpolated the bands from 104 irreducible k-points. The sums over the Fermi surface are at 300 K, without spin–orbit coupling. The plasma frequency is Drude's, unscreened. All electrons are taken to have one mean free path λ, which isn't calculated. Correlations that make electrons heavier are left out.", "These are the figures of the magnetic order that is given, and can change much with that order.", "The remaining notes are on the crystal's structure and ground state.", "r²SCAN can give a metal moments that are too large, or that the real one lacks, and can choose the wrong order."], "structure": {"cell": {"a": 6.586}, "sites": [["Ti", "4a", 0, 0, 0], ["Ta", "8c", 0.25, 0.25, 0.25], ["Nb", "4b", 0.5, 0.5, 0.5]], "relaxed_in": "r²SCAN", "starting_structure": "a calculated one from the Alexandria database"}, "values": {"plasma_frequency_eV": 7.02, "rms_fermi_velocity_1e5_m_per_s": 4.9, "resistivity_times_mean_free_path_1e-16_ohm_m2": 5.22, "spin_polarisation_of_current_percent": 15}, "ground_state": {"method": "r²SCAN", "program": "dft", "energy_above_hull_meV_per_atom": 61, "magnetic_order": "ferromagnetic"}, "notes_on_the_results": {"notes": ["The mean plasma frequency is 5.33 eV for the majority spin and 4.57 eV for the minority spin, which add in squares. In these sums the two spins have 0.71 and 0.69 states per eV and atom, with root-mean-square velocities of 5.21 and 4.55 × 10⁵ m/s. With one relaxation time, the current's spin polarisation is 15%, in favour of the majority spin."]}, "run_times": {"this_property": ["r²SCAN single point with band energies, 2 runs (4 atoms, 16×16×16 k-mesh, spin-polarised): 34 s (bands at 45 k-points) and 37 s (bands at 104 k-points) on 4 vCPUs (Intel Xeon).", "r²SCAN single point with band energies (4 atoms, 16×16×16 k-mesh, bands at 320 k-points, spin-polarised): 6 s on 16 vCPUs (AMD EPYC).", "BoltzTraP2, band interpolation and Boltzmann transport, 2 runs (4 atoms): 15 s (10 bands, 45 irreducible k-points) and 16 s (11 bands, 104 irreducible k-points) on 4 vCPUs (AMD EPYC).", "Together these used 8.4 vCPU-minutes."]}}